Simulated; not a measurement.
{"formula": "Ca4Tl3Sn", "space_group": "P4/mmm", "property": "Bader charges", "method": {"name": "r²SCAN, with Bader's analysis of the density", "program": "our DFT code", "known_error": "In our tests on over 100 crystals, our DFT code's and VASP's mean charges of an element differed by 0.01 e in the median, and by about 0.3 e at most, in perchlorates, where our DFT code's match a calculation with all the electrons."}, "notes": ["Sites are numbered by element in the order of the structure's list, and are given only where an element's atoms differ by 0.05 e or more.", "A Bader charge is not an oxidation state: in a salt it's usually smaller, and in an alloy it also counts how the atoms share the space.", "Our own script averages the atoms' charges, and gives any maximum of the density on a bond between two like atoms of a non-metal or metalloid to those atoms.", "Electrons between the atoms, as in an electride, count as an atom's unless the density has a maximum there.", "The values leave out spin–orbit coupling."], "structure": {"cell": {"a": 3.858, "c": 15.401}, "sites": [["Ca", "2g", 0, 0, 0.1249], ["Ca", "2g", 0, 0, 0.377], ["Tl", "1c", 0.5, 0.5, 0], ["Tl", "2h", 0.5, 0.5, 0.2489], ["Sn", "1d", 0.5, 0.5, 0.5]], "relaxed_in": "r²SCAN", "starting_structure": "a calculated one from the Alexandria database"}, "values": {"mean_charges_e": {"Ca": 1.33, "Tl": -1.29, "Sn": -1.45}, "charges_of_unlike_sites_e": {"Tl1": -1.36, "Tl2": -1.26}, "mean_basin_volumes_Å3": {"Ca": 15.6, "Tl": 41.4, "Sn": 42.7}}, "ground_state": {"method": "r²SCAN", "program": "our DFT code", "energy_above_hull_meV_per_atom": 22, "magnetic_order": "none"}, "run_times": {"this_property": ["Our DFT code, r²SCAN single point with Bader charges (8 atoms, 392 k-points): 11 s on 4 vCPUs (AMD EPYC)."]}}